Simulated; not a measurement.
{"formula": "Ag3TcI2F6", "space_group": "P-1", "property": "relaxed structure and formation energy", "method": {"name": "r²SCAN", "program": "dft", "known_error": "On oxides and halides in our tests, it missed measured formation enthalpies by 0.07 eV per atom and volumes by 1% on average. Its competing phases and elements may have used any of our builds. Put on one zero, their energies agreed within 0.13 meV per atom in nine of ten, but about one magnetic run in fifty ended in another state."}, "notes": ["A learned potential took the relaxation's first steps, and DFT finished it. No distortion of lower symmetry was looked for, except any that an order of spins or orbitals brings, so the crystal may be unstable against one.", "The values with spin–orbit coupling rest on a further run, with no atom moved and the spins started along c. All the others leave it out.", "The hull is built from a list of measured and predicted phases of these elements, in the same method. Most of those were relaxed by a learned potential and then loosely by DFT, which in a few left the potential's cell as it was.", "In our tests the cohesive energies of 22 transition metals missed by 0.4 eV per atom on average, and a compound carries its elements' errors in proportion.", "The density takes Tc's mass number as 98.", "The states at the Fermi level are averaged over about 0.1 eV.", "A label such as Ag1 counts that element's sites, in the structure's order.", "The formation energy is relative to fcc Ag, hcp Tc, solid I₂ and F₂ molecules.", "Technetium has no stable isotope, so this crystal is radioactive.", "Without a U, r²SCAN can turn an insulating oxide or halide with moments into a metal.", "r²SCAN can give a metal moments that are too large, or that the real one lacks, and can choose the wrong order."], "structure": {"cell": {"a": 6.6, "b": 7.729, "c": 10.069, "alpha": 88.21, "beta": 88.11, "gamma": 65.73}, "sites": [["Ag", "1a", 0, 0, 0], ["Ag", "1b", 0, 0, 0.5], ["Ag", "2i", 0.1493, 0.5363, 0.3356], ["Ag", "2i", 0.4435, 0.5112, 0.8108], ["Tc", "2i", 0.4875, 0.0122, 0.7476], ["I", "2i", 0.1602, 0.6215, 0.067], ["I", "2i", 0.1638, 0.6321, 0.602], ["F", "2i", 0.2156, 0.1284, 0.6493], ["F", "2i", 0.2478, 0.1033, 0.1527], ["F", "2i", 0.343, 0.8804, 0.8527], ["F", "2i", 0.3658, 0.8594, 0.3556], ["F", "2i", 0.3755, 0.2228, 0.863], ["F", "2i", 0.411, 0.1964, 0.3693]], "relaxed_in": "r²SCAN", "before_relaxation": {"source": "a calculated one from the Alexandria database", "space_group": "C2/m", "cell": {"a": 14, "b": 7.257, "c": 5.174, "beta": 94.08}, "sites": [["Ag", "2a", 0, 0, 0], ["Ag", "4f", 0.25, 0.25, 0.5], ["Tc", "2d", 0, 0.5, 0.5], ["I", "4i", 0.1917, 0, 0.1328], ["F", "4i", 0.3898, 0, 0.7005], ["F", "8j", 0.0617, 0.3099, 0.7107]]}}, "values": {"formation_energy_eV_per_atom": -1.503, "energy_above_hull_meV_per_atom": 0, "cohesive_energy_eV_per_atom": 3.39, "band_gap_eV": 0.0, "states_at_fermi_level_per_eV_per_atom": 0.51, "unenhanced_sommerfeld_coefficient_mJ_per_K2_per_mol_of_atoms": 1.2, "density_g_per_cm3": 5.6, "volume_Å3_per_atom": 19.49, "magnetic_order": "ferromagnetic", "kind_of_order_is_decided_in_this_method": true, "net_moment_μB_per_formula_unit": 2.04, "formation_energy_with_spin_orbit_eV_per_atom": -1.499, "band_gap_with_spin_orbit_eV": 0.0, "states_at_fermi_level_with_spin_orbit_per_eV_per_atom": 0.53, "dimensions_of_bonding": 3, "is_polar": false, "nearest_neighbours_Å": {"Tc–F": 1.9, "Ag–F": 2.49, "Ag–I": 2.71}, "neighbours": {"Ag1 and Ag2": "4 F at 2.51 to 2.64 Å and 2 I at 2.74 to 2.77 Å", "Ag3": "2 F at 2.50 and 2.72 Å, 3 I (1 at 2.77, 1 at 2.82 and 1 at 2.90 Å) and 1 Ag at 2.91 Å", "Ag4": "2 F at 2.49 and 2.69 Å, 3 I (1 at 2.71, 1 at 2.72 and 1 at 3.06 Å) and 1 Ag at 2.91 Å [1 more F at 3.13 Å]", "Tc": "6 F (2 at 1.90, 2 at 1.91 and 2 at 1.93 Å) [TcF₆ octahedron, angles 87 to 93°]", "I1 and I2": "4 Ag at 2.71 to 3.06 Å", "F1 and F3": "1 Tc at 1.93 Å and 2 Ag at 2.51 to 2.72 Å", "F2, F4, F5 and F6": "1 Tc at 1.90 to 1.91 Å and 1 Ag at 2.49 to 2.64 Å (Tc–F–Ag 120 to 139°)"}, "shortest_distances_of_other_pairs_Å": {"Ag–Tc": 3.82}, "lowest_mixture_of_other_formulas": [{"formula": "Ag2TcF6", "space_group": "P4_2/mnm", "share_of_atoms": 0.75, "formation_energy_eV_per_atom": -1.924, "structure_is_from": "OQMD"}, {"formula": "AgI", "space_group": "P6_3mc", "share_of_atoms": 0.167, "formation_energy_eV_per_atom": -0.311, "structure_is_from": "the Materials Project"}, {"formula": "I2", "share_of_atoms": 0.083}], "energy_above_that_mixture_meV_per_atom": -8}, "notes_on_the_results": {"notes": ["The crystal's relaxation began in space group C2/m with 12 atoms in the primitive cell, and didn't keep that symmetry.", "Through their 2 I and 4 F, Ag1 and Ag2 each share edges with 2 Ag, and corners with 4 Ag (Ag–I–Ag 114 to 123°) and 4 Tc. Through their 3 I and 2 F, Ag3 and Ag4 each share edges with 2 Ag, and corners with 6 Ag (Ag–I–Ag 64 to 144°) and 2 Tc. Through its 6 F, Tc shares corners with 8 Ag.", "Another structure of this formula, one from Alexandria in space group C2/m, lies 7 meV per atom above the crystal.", "Its Fermi level lies about 0.3 eV below a gap of about 1.8 eV, with 2 holes between them for every 24 atoms."]}, "run_times": {"relaxation_and_ground_state": ["The learned potential PET-MAD, first guess at the structure, which DFT may not use (12 atoms): 14 s on 4 vCPUs (Intel Xeon).", "r²SCAN single point, 2 runs (12 atoms): 17 s (120 k-points, light settings) and 21 s (48 k-points, spin-polarised) on 4 vCPUs (Intel Xeon).", "r²SCAN single point, 38 runs (spin-polarised): from 4 s (12 atoms, 120 k-points, light settings) to 2.6 min (24 atoms, 210 k-points) on 16 vCPUs, summing to 14 min.", "r²SCAN relaxation, 10 runs (spin-polarised): from 14 s (12 atoms, 360 k-points, 2 steps) to 16 min (48 atoms, 96 k-points, 16 steps) on 16 vCPUs, summing to 37 min.", "r²SCAN single point with band energies, 3 runs (24 atoms, 210 k-points, spin-polarised): from 51 s (bands at 38 k-points) to 4.9 min (bands at 274 k-points) on 16 vCPUs, summing to 9.3 min.", "r²SCAN single point with density of states (24 atoms, 48 k-points, 384-point k-mesh for the density of states, spin-polarised): 2.1 min on 16 vCPUs (Intel Xeon).", "r²SCAN+SOC single point with density of states (24 atoms, 48 k-points, 384-point k-mesh for the density of states): 2.5 min on 16 vCPUs (AMD EPYC).", "Together these used 17 vCPU-hours."]}}